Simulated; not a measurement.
{"formula": "La4Ge2Bi", "space_group": "I-42d", "property": "orbital make-up of the electronic states", "method": {"name": "r²SCAN, with Löwdin's projections of the states", "program": "our DFT code", "known_error": "In our tests on 61 crystals, our DFT code and VASP agreed within 0.05 eV on a centre and 1 point on a share nine times in ten, but another choice of orbitals often changes a share by 10 to 60% of itself, and typically moves a centre by 0.1 eV, or by 0.3 for an early metal's d and 0.7 for a metal's p."}, "notes": ["Our DFT code projects the states on free atoms' orbitals, made orthogonal by Löwdin's method, and our own script averages over energy, so counts and shares are approximate.", "A shell's centre is the mean energy of the middle 80% of its filled states, over all its element's atoms, and its marks are the means around their 10% and 90% points. Its count includes its share of the bonds, so a formally empty shell has one too.", "Energies are from the Fermi level, and states are counted down to −12 eV, or −17 for La 5d, Ge 4s, Ge 4p, Bi 6s and Bi 6p. A shell may have gaps between its marks, so its centre is a mean and needn't be a level. Weight in a distant band can pull a mark far out, and the centre too.", "Densities of states are of both spins, and are converged to about 5%, except beside narrow peaks and in dips. Those at the Fermi level are averaged over about 0.1 eV, so beside a steep edge they take in its tail.", "The rest of the states lies in shells that aren't named, such as most elements' outer s, or in no orbital, as between the atoms. Most metals' empty p shells aren't projected on, so their neighbours' counts and shares take in part of that weight.", "The d shell of La is wide enough to take in part of the neighbours' states, so its weight in the filled states and at the Fermi level can be too high.", "The f shell of La is empty in the free atom, so its count is mixed in from other states, and its weight in the filled states and at the Fermi level depends much on the projection.", "These states are calculated without spin–orbit coupling, which would split Bi 6p."], "caution": "The crystal's structure or ground state is in some doubt; see the notes after the results.", "structure": {"cell": {"a": 9.619, "c": 9.484}, "sites": [["La", "16e", 0.0669, 0.1738, 0.3195], ["Ge", "8d", 0.3684, 0.25, 0.125], ["Bi", "4a", 0, 0, 0]], "relaxed_in": "r²SCAN", "starting_structure": "a calculated one from the Alexandria database"}, "values": {"filled_shells": {"La 5d": {"electrons_per_atom": 2.0, "centre_eV": -1.99, "lower_mark_eV": null, "upper_mark_eV": -0.6}, "La 4f": {"electrons_per_atom": 0.1, "centre_eV": -1.42, "lower_mark_eV": -3.8, "upper_mark_eV": -0.4}, "Ge 4s": {"electrons_per_atom": 1.4, "centre_eV": -7.8, "lower_mark_eV": -8.0, "upper_mark_eV": -7.4}, "Ge 4p": {"electrons_per_atom": 3.0, "centre_eV": -1.58, "lower_mark_eV": -2.7, "upper_mark_eV": -0.9}, "Bi 6s": {"electrons_per_atom": 1.6, "centre_eV": -10.93, "lower_mark_eV": -11.0, "upper_mark_eV": -10.7}, "Bi 6p": {"electrons_per_atom": 3.6, "centre_eV": -2.49, "lower_mark_eV": -3.2, "upper_mark_eV": -1.3}}, "states_at_the_fermi_level_per_eV_per_atom": 0.66, "mean_states_per_eV_per_atom_in_ranges_from_the_fermi_level": {"−1.5 to 0 eV": 0.68, "−0.3 to 0 eV": 0.4, "0 to 0.3 eV": 1.0, "0 to 1.5 eV": 1.13}, "shares_at_the_fermi_level_percent": {"La 5d": 81, "La 4f": 7, "Ge 4p": 5, "Bi 6p": 2, "the rest": 5}, "states_at_the_fermi_level_per_eV_per_atom_of_its_element": {"La 5d": 0.94, "La 4f": 0.079, "Ge 4s": 0.007, "Ge 4p": 0.11, "Bi 6s": 0.007, "Bi 6p": 0.096}}, "ground_state": {"method": "r²SCAN", "program": "our DFT code", "energy_above_hull_meV_per_atom": 21, "magnetic_order": "ferromagnetic", "kind_of_order_is_decided_in_this_method": false}, "notes_on_the_results": {"notes": ["Part of La 5d lies far down, among the s bands, which pull its lower mark down to −6.0 eV, so that isn't given as a value.", "Within 1.5 eV of the Fermi level the density of states, per eV and atom and averaged over about 0.1 eV, is highest (2.70) at the upper end of that range. Within 1.5 eV of the Fermi level it is lowest (0.046) at −0.55 eV.", "The remaining notes are on the crystal's structure and ground state.", "The magnetic order is undecided, since the lowest states are too close to rank with confidence. DFT often gives a metal weak moments that the real one lacks, so this one's may not be real."]}, "run_times": {"this_property": ["Our DFT code, r²SCAN single point with density of states (14 atoms, 6×6×6 k-mesh, 10×10×10 k-mesh for the density of states, spin-polarised): 4.8 min on 16 vCPUs (AMD EPYC)."]}}